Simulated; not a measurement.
{"conductor": "CuAl2 (θ phase)", "boundary": "Σ5 (310)[001] symmetric tilt boundary", "disorientation_deg": 36.9, "guest": "Co in place of Cu", "series": ["The resistance that guests add to the Σ5 (310)[001] symmetric tilt boundary of CuAl2 (θ phase)", "The resistance that Co adds to conductors' grain boundaries"], "method": "Landauer transmission at zero bias between two semi-infinite perfect crystals, from plane-wave PAW DFT in our DFT code, in r²SCAN, PBEsol and LAK (the meta-GGA of Lebeda, Aschebrock and Kümmel), all on one structure. The junction's potential comes from a slab of 162 atoms, with about 15 Å or more of each crystal, k-points that span 38 Å or more, a Gaussian smearing of 0.1 eV and no search for lower electronic states. Each crystal's potential comes from a bulk run of its own. The plane waves fade out smoothly around 510 eV in r²SCAN, 390 eV in PBEsol and 570 eV in LAK. The conductance per area, G, is averaged over the electrons' energies at 300 K, with the atoms at rest, and is summed over 1,044 inequivalent k-points in r²SCAN, which the program refined. With G₁ and G₂ the perfect crystals' ballistic conductances, the specific resistance is 1/G − (1/G₁ + 1/G₂)/2, a formula that takes the arriving electrons' directions to be randomised. 1 fΩ m² is 10⁻¹⁵ Ω m². Those sizes and methods are of the cell with 2.2 guests per nm². The clean boundary has the same cutoffs, in its own repeat.", "structure_found_by": "The clean boundary is flat, ordered and at 0 K. 829 trials on interatomic potentials, ranked by the learned potential PET-MAD, proposed its forms, at the crystal's own composition. r²SCAN relaxed the best in a periodic bicrystal, whose boundaries are about 13 Å apart, and this is the lowest that ended soundly, or the simplest that ties with it. It was then set between two perfect crystals at r²SCAN's lattice, which were held at the offset of that bicrystal's grains, and r²SCAN relaxed the 21 Å between them again, in a slab with about 7 Å or more of each. At 1.1 guests per nm², a learned potential proposed the guest's sites, r²SCAN relaxed 2 of them, and the lowest sound one was taken. Each denser cell starts from that site in a smaller repeat, with no new search, so it needn't be the lowest form at its coverage, and whether it would form wasn't calculated. Every cell was relaxed as a bicrystal with guests at one of its two boundaries, whose grains could part and slide, and then between perfect crystals as the clean one was. The guests are an ordered array, and not a random one. The dilute guest had no moment over 0.1 μB, so no cell has spin.", "tests": "On 15 ordered grain boundaries in 11 conductors, 25 Å of each crystal in the slab changed the resistance by at most 0.5%. Relaxing a region about 10 Å thicker around each of those boundaries changed its resistance by at most 2%. As a second code, SIESTA with TBtrans repeated 200 of our smaller ordered boundaries in PBEsol, on the same structures and by the same formula. Of those, 95 had a guest, and 183 were drawn at random. It gave no result on 2 more. Our DFT code's whole resistance differed from SIESTA's by a median 1.3%, and by at most 20%. In seven null tests, in which the guest was the host's own atom in a shaken supercell, the resistance came within 1.5% of the clean boundary's, and our margin for a real change is twice that. Without the refined run, what the guests add in the main method moved by a median 0.2% of the clean boundary's resistance, and by at most 3%, in 51 cells of 19 cases. A null test at copper's coherent twin was then 3.6% off, so without that run the margin is 7% at a boundary that reflects under a tenth.", "lab_check": "We found no usable measurement of what a known amount of an impurity adds to a boundary's resistance. On elemental metals' clean boundaries this method missed its lab check, as in earlier studies, since real polycrystals resisted up to several times as much.", "doubts": ["Some of these results are doubtful; see the notes after them."], "the_dilute_site": {"about": "A negative energy favours the boundary over the guest's lowest such site in the bulk. In 20 tests, twice the area moved such an energy by about 0.04 eV on average (3 to 6% of the mean size), and by 0.2 eV at most. The lab check above isn't of these energies.", "sort": "in place of Cu", "distance_from_the_boundary's_plane_A": 1.97, "segregation_energy_eV": {"r²SCAN": -0.09, "PBEsol": -0.09, "RPBE": -0.1}}, "by_coverage": [{"guests_per_nm2": 1.1, "guests'_spacing_along_their_rows_and_between_those_A": [9.6, 9.5], "doubts": ["Some of these results are doubtful; see the notes after them."], "results": {"r²SCAN": {"specific_resistance_fOhm_m2": 0.548, "conductance_per_fOhm_m2": 0.6143, "perfect_crystal's_ballistic_conductance_per_fOhm_m2": 0.926, "percent_of_channels_reflected": 33.7, "program's_estimate_of_the_k_sum's_error_in_the_conductance_percent": 0.8}, "PBEsol": {"specific_resistance_fOhm_m2": 0.494, "conductance_per_fOhm_m2": 0.6496, "perfect_crystal's_ballistic_conductance_per_fOhm_m2": 0.957, "percent_of_channels_reflected": 32.1, "program's_estimate_of_the_k_sum's_error_in_the_conductance_percent": 0.7}, "LAK": {"specific_resistance_fOhm_m2": 0.572, "conductance_per_fOhm_m2": 0.5983, "perfect_crystal's_ballistic_conductance_per_fOhm_m2": 0.909, "percent_of_channels_reflected": 34.2, "program's_estimate_of_the_k_sum's_error_in_the_conductance_percent": 0.8}}, "clean_boundary's_specific_resistance_fOhm_m2": {"r²SCAN": 0.502, "PBEsol": 0.447, "LAK": 0.524}, "added_resistance_fOhm_m2": {"r²SCAN": 0.046, "PBEsol": 0.047, "LAK": 0.048}, "added_as_percent_of_the_clean": {"r²SCAN": 9, "PBEsol": 10, "LAK": 9}, "agreement": "All 3 methods with a value have it raise the resistance, by 9% to 10%.", "in_r²SCAN": {"guest's_neighbours_within_1.25_times_its_shortest_bonds_A": {"Al": [2.3, 2.44, 2.45, 2.45, 2.46, 2.47, 2.55, 2.59], "Cu": [2.38, 2.49]}, "widening_over_the_clean_boundary_A": -0.02, "grains'_slide_from_the_start_A": 0.02, "largest_change_in_a_distance_under_3.5_A_from_the_start_A": 0.05, "guest's_Bader_charge_e": -3.66}, "notes_on_the_results": {"doubts": ["In r²SCAN and PBEsol and LAK this cell or the clean one lacks the second, refined self-consistent run, so their difference is less sure."]}}, {"guests_per_nm2": 2.2, "guests'_spacing_along_their_rows_and_between_those_A": [4.8, 9.5], "doubts": ["Some of these results are doubtful; see the notes after them."], "results": {"r²SCAN": {"specific_resistance_fOhm_m2": 0.621, "conductance_per_fOhm_m2": 0.5872, "perfect_crystal's_ballistic_conductance_per_fOhm_m2": 0.924, "percent_of_channels_reflected": 36.4, "program's_estimate_of_the_k_sum's_error_in_the_conductance_percent": 0.8}, "PBEsol": {"specific_resistance_fOhm_m2": 0.568, "conductance_per_fOhm_m2": 0.6195, "perfect_crystal's_ballistic_conductance_per_fOhm_m2": 0.955, "percent_of_channels_reflected": 35.2, "program's_estimate_of_the_k_sum's_error_in_the_conductance_percent": 0.8}, "LAK": {"specific_resistance_fOhm_m2": 0.65, "conductance_per_fOhm_m2": 0.5707, "perfect_crystal's_ballistic_conductance_per_fOhm_m2": 0.908, "percent_of_channels_reflected": 37.1, "program's_estimate_of_the_k_sum's_error_in_the_conductance_percent": 0.9}}, "clean_boundary's_specific_resistance_fOhm_m2": {"r²SCAN": 0.502, "PBEsol": 0.447, "LAK": 0.524}, "added_resistance_fOhm_m2": {"r²SCAN": 0.118, "PBEsol": 0.12, "LAK": 0.126}, "added_as_percent_of_the_clean": {"r²SCAN": 24, "PBEsol": 27, "LAK": 24}, "agreement": "All 3 methods with a value have it raise the resistance, by 24% to 27%.", "in_r²SCAN": {"guest's_neighbours_within_1.25_times_its_shortest_bonds_A": {"Al": [2.32, 2.44, 2.44, 2.46, 2.47, 2.47, 2.58, 2.59], "Cu": [2.35, 2.45]}, "widening_over_the_clean_boundary_A": -0.06, "grains'_slide_from_the_start_A": 0.05, "largest_change_in_a_distance_under_3.5_A_from_the_start_A": 0.15, "guest's_Bader_charge_e": -3.56}, "notes_on_the_results": {"doubts": ["In r²SCAN and PBEsol and LAK this cell or the clean one lacks the second, refined self-consistent run, so their difference is less sure."]}}], "the_boundary": {"about": "In r²SCAN, for the clean boundary in the periodic bicrystal. A bond joins unlike atoms within 3.2 Å. An atom is disturbed if its neighbours lie, as a root mean square, over a tenth of the shortest bond from their places in either grain.", "lattice_constants_A": [6.001, 6.001, 4.8], "energy_J_m2": 0.273, "excess_volume_A3_per_A2": 0.07, "repeat's_area_A2": 45.5, "the_boundary's_plane_is": "a mirror", "disturbed_atoms_per_nm2": 22.0, "net_bonds_missing_per_nm2": 0.0, "shortest_distances_A": {"bicrystal": {"Al–Al": 2.64, "Al–Cu": 2.38, "Cu–Cu": 2.35}, "bulk": {"Al–Al": 2.7, "Al–Cu": 2.56, "Cu–Cu": 2.4}}}, "structure_at_2.2_guests_per_nm2": {"guest's_place_among_the_atoms_between_counted_from_0": 27, "repeat_in_the_plane_A": [[4.7997, 0.0, 0.0], [2.3999, 9.4891, 0.0]], "lower_crystal": {"fills_the_heights_below_A": 2.877, "vectors_A": [[4.7997, 0.0, 0.0], [-2.3999, 9.4891, 0.0], [-2.3999, 3.7956, 1.8978]], "atoms_A": [["Cu", 1.199, 2.847, 5.724], ["Cu", 3.598, 2.847, 5.724], ["Al", -0.001, -0.604, 7.882], ["Al", 2.399, 4.401, 7.362], ["Al", -0.001, 2.588, 7.966], ["Al", 2.399, 1.209, 7.277]]}, "atoms_between_A": [["Al", 4.799, 3.11, 3.479], ["Al", 4.798, 6.305, 3.554], ["Cu", 5.997, 8.541, 3.829], ["Cu", 3.595, 8.542, 3.815], ["Al", 2.394, 1.288, 4.087], ["Al", 2.398, 4.501, 4.174], ["Al", 2.395, 6.913, 5.385], ["Al", 4.796, 0.612, 5.454], ["Cu", 1.197, 2.85, 5.721], ["Cu", 3.595, 2.851, 5.707], ["Al", 4.795, 5.099, 5.972], ["Al", 4.792, 8.279, 6.067], ["Al", 2.392, 1.206, 7.264], ["Al", 2.393, 4.422, 7.317], ["Cu", 3.594, 6.661, 7.61], ["Cu", 5.993, 6.634, 7.645], ["Al", 2.396, 8.893, 7.86], ["Al", 4.797, 2.577, 7.945], ["Al", 4.738, 4.992, 9.193], ["Al", 4.798, 8.199, 9.258], ["Cu", 3.592, 0.925, 9.508], ["Cu", 1.198, 0.984, 9.532], ["Al", 2.437, 3.232, 9.745], ["Al", 2.447, 6.34, 9.874], ["Al", 2.395, 8.783, 11.051], ["Al", 4.741, 2.604, 11.05], ["Cu", 1.224, 4.753, 11.329], ["Co", 3.57, 4.722, 11.352], ["Al", 4.69, 6.868, 11.67], ["Al", 2.394, 0.661, 11.772], ["Al", 2.409, 3.158, 13.063], ["Al", 2.438, 6.069, 13.241], ["Cu", 5.989, 8.401, 13.276], ["Al", 4.791, 1.192, 13.287], ["Al", 4.767, 4.35, 13.299], ["Cu", 3.587, 8.469, 13.31], ["Al", 2.392, 0.765, 14.777], ["Al", 4.787, 6.956, 14.935], ["Cu", 1.231, 4.775, 15.274], ["Cu", 3.574, 4.784, 15.323], ["Al", 2.38, 8.808, 15.531], ["Al", 4.785, 2.584, 15.55], ["Al", 2.397, 6.414, 16.81], ["Al", 2.389, 3.234, 16.925], ["Cu", 3.584, 0.975, 17.071], ["Cu", 1.193, 0.976, 17.075], ["Al", 4.791, 8.232, 17.368], ["Al", 4.805, 5.034, 17.516], ["Al", 4.794, 2.599, 18.672], ["Al", 2.392, 8.946, 18.752], ["Cu", 5.997, 6.705, 19.021], ["Cu", 3.599, 6.707, 19.028], ["Al", 2.397, 4.467, 19.309], ["Al", 2.393, 1.259, 19.341], ["Al", 4.799, 8.347, 20.564], ["Al", 4.799, 5.137, 20.659], ["Cu", 3.596, 2.89, 20.911], ["Cu", 1.198, 2.893, 20.911], ["Al", 4.798, 0.654, 21.166], ["Al", 2.398, 6.961, 21.258], ["Al", 2.4, 4.539, 22.458], ["Al", 2.396, 1.337, 22.541], ["Cu", 3.599, 8.591, 22.81], ["Cu", 6.0, 8.593, 22.808], ["Al", 4.802, 6.354, 23.075], ["Al", 4.801, 3.157, 23.149]], "upper_crystal": {"fills_the_heights_above_A": 23.753, "vectors_A": [[-4.7997, 0.0, 0.0], [2.3999, -9.4891, 0.0], [2.3999, -3.7956, 1.8978]], "atoms_A": [["Cu", 1.203, 0.999, 17.111], ["Cu", -1.197, 0.999, 17.111], ["Al", 2.402, 4.45, 19.268], ["Al", 0.003, -0.554, 18.749], ["Al", 2.402, 1.259, 19.353], ["Al", 0.003, 2.637, 18.664]]}}, "notes_on_the_results": {"doubts": ["Its disturbed atoms lie in separate layers, or spread over more than 9 Å, so it may include a fault beside the named boundary, and its values are those of the whole."]}, "run_times": ["r²SCAN relaxation between two leads, in our DFT code (114 atoms): 16 s on one H200.", "r²SCAN relaxation of a bicrystal and its third vector, in our DFT code, 4 runs (84 to 168 atoms): 37 to 247 s each on 32 vCPUs (AMD EPYC 9755, Intel Xeon).", "r²SCAN relaxation between two leads, in our DFT code, 2 runs (114 to 228 atoms): 148 to 332 s each on 32 vCPUs (AMD EPYC 9755).", "r²SCAN transmission in our DFT code (324 atoms): 399 s on one H100.", "PBEsol transmission in our DFT code, 2 runs (162 to 324 atoms): 83 to 314 s each on one H100.", "LAK transmission in our DFT code, 2 runs (162 to 324 atoms): 117 to 427 s each on one H100.", "r²SCAN transmission in our DFT code, 2 runs (162 atoms): 1,982 to 2,709 s each on 32 vCPUs (AMD EPYC, Intel Xeon).", "PBEsol transmission in our DFT code (162 atoms): 1,256 s on 32 vCPUs (AMD EPYC).", "LAK transmission in our DFT code (162 atoms): 4,442 s on 32 vCPUs (Intel Xeon)."]}